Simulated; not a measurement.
{"formula": "Ca2ZnBiSb", "space_group": "Cmc2_1", "property": "dielectric response", "method": {"name": "r²SCAN perturbation theory for the field, and r²SCAN+rVV10 finite displacements for the vibrations, at 0 K", "program": "dft", "known_error": "In our tests against measurements, in r²SCAN, electronic permittivities of main-group and closed-shell compounds were typically 4% too high (65 crystals), and static ones from 20 to 40 were 16% off (20, mostly measured at room temperature)."}, "notes": ["The indices and the reflectance, at normal incidence, hold well below the gap and above the vibrations, and the polarisability is by Clausius and Mossotti's relation. A single permittivity is a mean over directions, and the single index and the reflectance follow from the mean electronic permittivity. The principal indices are listed lowest first, and the birefringence is their spread.", "Tensors have x along a and y in the plane of a and b, and a Born tensor is that of the atom at its site's listed position, with a row for each direction of the field. An element's sites are numbered in the structure's order.", "The listed frequencies are harmonic, at Γ and transverse, with each degenerate set given once. Stability away from Γ wasn't calculated.", "The static permittivity is for a cell that keeps its shape, so it leaves out any part from a piezoelectric strain.", "The remaining notes are on the crystal's structure and ground state.", "Without spin–orbit coupling, the gap in r²SCAN+rVV10 of a compound of Pb, Bi or Po can be far wider than the real one, as it is in PbTe and Bi₂Te₃.", "With spin–orbit coupling a gap in r²SCAN+rVV10 is usually too narrow, so it needn't be nearer the real one than the gap without."], "caution": "Some of these results are doubtful; see the notes after them.", "structure": {"cell": {"a": 4.579, "b": 17.199, "c": 7.186}, "sites": [["Ca", "4a", 0, 0.0167, 0], ["Ca", "4a", 0, 0.1993, 0.2861], ["Zn", "4a", 0, 0.4101, 0.16], ["Bi", "4a", 0, 0.1705, 0.7607], ["Sb", "4a", 0, 0.4324, 0.779]], "relaxed_in": "r²SCAN+rVV10", "starting_structure": "a calculated one from the Open Quantum Materials Database"}, "values": {"static_permittivity": 21.8, "electronic_permittivity": 12.9, "ionic_permittivity": 8.93, "refractive_index": 3.59, "principal_refractive_indices": [3.562, 3.59, 3.614], "birefringence": 0.052, "reflectance_below_the_gap": 0.318, "electronic_polarisability_Å3_per_formula_unit": 27.0, "static_permittivity_tensor": [[18.8, 0, 0], [0, 20.2, 0], [0, 0, 26.5]], "electronic_permittivity_tensor": [[13.1, 0, 0], [0, 12.9, 0], [0, 0, 12.7]], "born_charges_e": [{"site": "Ca1", "mean": 1.94, "tensor": [[2.31, 0, 0], [0, 1.51, -0.34], [0, -0.06, 1.99]]}, {"site": "Ca2", "mean": 2.66, "tensor": [[2.42, 0, 0], [0, 3.38, -0.21], [0, -0.46, 2.18]]}, {"site": "Zn", "mean": 1.67, "tensor": [[2.08, 0, 0], [0, 1.43, -0.23], [0, 0.12, 1.51]]}, {"site": "Bi", "mean": -3.02, "tensor": [[-3.32, 0, 0], [0, -3.22, -0.08], [0, 0.12, -2.51]]}, {"site": "Sb", "mean": -3.25, "tensor": [[-3.48, 0, 0], [0, -3.1, 0.28], [0, 0.28, -3.16]]}], "infrared_active_frequencies_cm-1": [48, 55, 61, 68, 83, 84, 98, 100, 107, 120, 132, 132, 134, 155, 161, 163, 170, 178, 188, 199, 204, 245], "permittivity_that_each_adds": [0.07, 0.0, 1.53, 1.74, 0.01, 0.01, 0.03, 0.01, 0.01, 0.16, 0.71, 0.01, 0.11, 1.15, 1.02, 1.37, 0.18, 0.03, 0.23, 0.04, 0.51, 0.01], "other_optical_frequencies_cm-1": [56, 105, 144, 159, 183], "highest_polar_longitudinal_frequency_cm-1": 245}, "ground_state": {"method": "r²SCAN+rVV10", "program": "dft", "energy_above_hull_meV_per_atom": 0, "magnetic_order": "none"}, "notes_on_the_results": {"notes": ["The least direct gap is only 0.44 eV in r²SCAN+rVV10, whose gaps are usually too narrow, and spin–orbit coupling is left out, so the electronic permittivity and the figures that follow from it may be far off.", "Of the 8.93 that the ions add to the mean permittivity, 1.74 comes from the vibration at 68 cm⁻¹ (kinetic energy 63% Ca, 15% Bi and 14% Sb), 1.53 from that at 61 cm⁻¹ (51% Bi, 32% Ca and 14% Sb) and 1.37 from that at 163 cm⁻¹ (40% Ca, 37% Zn and 16% Bi). The polar vibrations' mean frequency, weighted by what each adds and taken over inverse squares, is 94 cm⁻¹.", "The lowest optical vibration's kinetic energy is 89% Bi, and the highest one's 96% Ca.", "Spin–orbit coupling closes the gap in r²SCAN+rVV10, so these values, which leave it out, may be far off."]}, "run_times": {"this_property": ["r²SCAN+rVV10 finite-difference Γ-point phonons with their ground state (10 atoms, 160 k-points): 2.5 min on 16 vCPUs (AMD EPYC).", "r²SCAN DFPT permittivity and Born charges with their ground state (10 atoms, 160 k-points, further k-points of its own for the field's response): 1.8 min on 16 vCPUs (AMD EPYC).", "Together these used 68 vCPU-minutes."]}}